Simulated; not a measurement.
{"formula": "Ca2Rh3ZnGa4", "space_group": "P-4m2", "property": "relaxed structure and formation energy", "method": {"name": "r²SCAN", "program": "dft", "known_error": "On alloys and other crystals with few anions or none in our tests, it missed measured formation enthalpies by 0.05 eV per atom and volumes by 1.5% on average. Its competing phases and elements may have used any of our builds. Put on one zero, their energies agreed within 0.13 meV per atom in nine of ten, but about one magnetic run in fifty ended in another state."}, "notes": ["A learned potential took the relaxation's first steps, and DFT finished it. No distortion of lower symmetry was looked for, except any that an order of spins or orbitals brings, so the crystal may be unstable against one.", "The hull is built from a list of measured and predicted phases of these elements, in the same method. Most of those were relaxed by a learned potential and then loosely by DFT, which in a few left the potential's cell as it was.", "In our tests the cohesive energies of 22 transition metals missed by 0.4 eV per atom on average, and a compound carries its elements' errors in proportion.", "The states at the Fermi level are averaged over about 0.1 eV.", "A label such as Rh1 counts that element's sites, in the structure's order.", "The formation energy is relative to fcc Ca, fcc Rh, hcp Zn and α-Ga.", "Our list of phases has no other structure of this formula, so none was compared."], "structure": {"cell": {"a": 4.112, "c": 10.701}, "sites": [["Ca", "2g", 0, 0.5, 0.2561], ["Rh", "1a", 0, 0, 0], ["Rh", "2g", 0, 0.5, 0.6325], ["Zn", "1b", 0.5, 0.5, 0], ["Ga", "1c", 0.5, 0.5, 0.5], ["Ga", "1d", 0, 0, 0.5], ["Ga", "2g", 0, 0.5, 0.8638]], "relaxed_in": "r²SCAN", "before_relaxation": {"source": "a calculated one from the Alexandria database", "space_group": "P-4m2", "cell": {"a": 4.183, "c": 10.657}, "sites": [["Ca", "2g", 0, 0.5, 0.2535], ["Rh", "1a", 0, 0, 0], ["Rh", "2g", 0, 0.5, 0.6323], ["Zn", "1b", 0.5, 0.5, 0], ["Ga", "1c", 0.5, 0.5, 0.5], ["Ga", "1d", 0, 0, 0.5], ["Ga", "2g", 0, 0.5, 0.8651]]}}, "values": {"formation_energy_eV_per_atom": -0.634, "energy_above_hull_meV_per_atom": 57, "cohesive_energy_eV_per_atom": 3.97, "band_gap_eV": 0.0, "states_at_fermi_level_per_eV_per_atom": 0.49, "unenhanced_sommerfeld_coefficient_mJ_per_K2_per_mol_of_atoms": 1.15, "density_g_per_cm3": 6.73, "volume_Å3_per_atom": 18.1, "magnetic_order": "none", "dimensions_of_bonding": 3, "is_polar": false, "nearest_neighbours_Å": {"Rh–Ga": 2.48, "Zn–Ga": 2.52, "Ca–Rh": 3.14}, "neighbours": {"Ca": "6 Rh (4 at 3.14 and 2 at 3.43 Å), 8 Ga (4 at 3.18 and 4 at 3.32 Å) and 2 Zn at 3.43 Å", "Rh1": "4 Ga at 2.52 Å, 4 Zn at 2.91 Å and 4 Ca at 3.43 Å [distorted cuboctahedron]", "Rh2": "5 Ga (1 at 2.48 and 4 at 2.50 Å) and 4 Ca at 3.14 Å", "Zn": "4 Ga at 2.52 Å, 4 Rh at 2.91 Å and 4 Ca at 3.43 Å [distorted cuboctahedron]", "Ga1 and Ga2": "4 Rh at 2.50 Å, 4 Ga at 2.91 Å and 4 Ca at 3.32 Å [distorted cuboctahedron]", "Ga3": "3 Rh (1 at 2.48 and 2 at 2.52 Å), 2 Zn at 2.52 Å and 4 Ca at 3.18 Å"}, "lowest_mixture_of_other_formulas": [{"formula": "CaRhGa2", "space_group": "Pnma", "share_of_atoms": 0.7, "formation_energy_eV_per_atom": -0.718, "structure_is_from": "OQMD"}, {"formula": "CaRh2Zn3", "space_group": "P6/mmm", "share_of_atoms": 0.15, "formation_energy_eV_per_atom": -0.538, "structure_is_by_analogy": true}, {"formula": "Rh3ZnGa2", "space_group": "P-3m1", "share_of_atoms": 0.15, "formation_energy_eV_per_atom": -0.719, "structure_is_by_analogy": true}], "energy_above_that_mixture_meV_per_atom": 57}, "notes_on_the_results": {"notes": ["No lower state came from starting with parallel or opposed spins."]}, "run_times": {"relaxation_and_ground_state": ["The learned potential PET-MAD, first guess at the structure, which DFT may not use (10 atoms): 9 s on 4 vCPUs (Intel Xeon).", "r²SCAN single point, 8 runs (10 atoms): from 11 s (256 k-points, light settings) to 24 s (196 k-points, spin-polarised, light settings) on 4 vCPUs (AMD EPYC), summing to 2.4 min.", "r²SCAN single point, 3 runs (20 atoms, spin-polarised, light settings): from 15 s (100 k-points) to 25 s (128 k-points) on 16 vCPUs (AMD EPYC), summing to 58 s.", "r²SCAN relaxation (10 atoms, 200 k-points, 8 steps): 43 s on 4 vCPUs (AMD EPYC).", "r²SCAN single point with band energies (10 atoms, 256 k-points, bands at 126 k-points): 15 s on 16 vCPUs (AMD EPYC).", "Together these used 32 vCPU-minutes."]}}